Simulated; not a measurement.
{"title": "Infrared bands before and after a step. Dissociative adsorption, on bare rutile SnO₂(110): HfCl₄ dissociates at its bond to Cl", "sort": "dissociative adsorption", "process": "Steps of this sort occur in chemical vapour and atomic layer deposition. These molecules and this surface are one of many combinations that were calculated for comparison, and need not be a working process.", "equation": "HfCl₄ → HfCl₃* + Cl*", "notation": "A star marks what is bound to the surface.", "surface": "bare rutile SnO₂(110)", "molecules": ["HfCl₄, hafnium tetrachloride"], "series": [{"series": "on several surfaces: HfCl₄ dissociates at its bond to Cl", "what_changes": "the surface", "here": "bare rutile SnO₂(110)"}, {"series": "on bare rutile SnO₂(110): MCl₄ dissociates at its bond to Cl", "what_changes": "the central atom M", "here": "Hf"}, {"series": "on bare rutile SnO₂(110): HfL₄ dissociates at its bond to L", "what_changes": "the ligand L", "here": "Cl"}], "method": {"structures": "The slab was cut from the bulk crystal, with 4 trilayers, of which the lowest 2 are held. Its back is bare and relaxed. The cell has r²SCAN+rVV10's own lattice constants. Binding on this face changes with the number of layers. On the bare slab, split water is bound about 0.1 eV (6%) more weakly than with five or six. A learned potential (or in a few steps a rule) proposed the step's product, and r²SCAN+rVV10 in our DFT code relaxed it and the surface before the step. Lower forms may exist. The periodic cell is 11.71 by 11.71 Å at 70°, with about 10 Å of vacuum along z. For this record each method relaxed all but the 72 held atoms again, in that same cell, by our quasi-Newton optimiser on VASP's forces, to 0.015 eV/Å unless a doubt says otherwise.", "dft": "Plane-wave PAW DFT in VASP 6.6.1, with a cutoff of 520 eV, the Γ point alone, Gaussian smearing of 0.01 eV, a dipole correction, and no spin unless a note says so. A value is r²SCAN+rVV10's unless it names another method.", "vibrations": "Each method's force constants are from central differences of its forces, at ±0.03 Å, or ±0.015 Å for an H on C, N, O, F or another H. Only the atoms whose positions are listed move: the added and the reacting groups, some other groups whose bond to H the step stretches, shortens or turns, and some of the atoms that hold them. The others are held in place, and atoms that a translation of the slab relates share their constants.", "bands": "A band gathers nearby modes with one assignment, and gives their summed intensity and their mean wavenumber, weighted by the intensities of r²SCAN+rVV10's modes. Another method's modes, and those with every moving H replaced by D, are matched by overlap, and left out where that is poor. Modes under 300 cm⁻¹ aren't given, nor the slab's own, nor most that are dark because like groups move out of phase. A band's coupling is the kinetic energy that the held neighbours would have as free masses, as a share of its own. It's stated from 4%, where the band is less sure, and the band is left out from 8%, or from 30% for a ligand's own motion. Some that are given still lie among the slab's own phonons, and would mix with them.", "assignments": "Our code makes the assignments, by each bond's share of the potential energy and the bends' kinetic energies. Shares are rough for bends, and for bonds in a ring or a bridge, so a name with a share under half is unsure too. “On” lists a group's bonded neighbours, and a dash says nothing of a bond's order. Symmetric and antisymmetric compare a bridge's bonds to like atoms, and otherwise the like bonds of the atom that is named first. A skeletal bend changes the directions of the named atom's bonds to heavy atoms. Its share is scaled down above 1100 cm⁻¹, where such motion is mostly recoil. A force constant is the Cartesian one between the bond's two atoms, along the bond, and not a valence one.", "intensities": "An intensity is the usual double-harmonic one, per mole of cells, for only the named directions of the field. The normal one is from the slope of the whole cell's dipole, so it includes the slab's screening, and is that for a field in the vacuum. The in-plane one sums both directions, from PBEsol's Born charges by perturbation theory, with no dipole correction. These are rough on so few k-points, and what their sum misses zero by is taken off the slab's own heavy atoms. "}, "known_errors": ["Against 27 measured bands of groups on oxides and nitrides, mostly as powders or films, r²SCAN+rVV10's wavenumbers (with anharmonicity for stretches of H, and otherwise harmonic) are a median 1.5% off, or 27 cm⁻¹, with 11 too high. 25 are within 6%, and the worst is 9% off. Of 24 differences of 20 cm⁻¹ or more between like bands, 19 have the right sign, and their median error is 60%. 2 more measured bands couldn't be matched with a calculated one. 1 hadn't finished, and couldn't turn the verdict. That missed our marks, which were a median of 2.5%, nine in ten within 6%, four signs in five, and differences to 50%.", "Intensities weren't checked on surfaces. In 21 measured bands of 8 small gases, r²SCAN+rVV10's are a median 18% off, and lie between 0.7 and 1.6 times the measured ones, which are themselves unsure by 10 to 20%.", "On 10 structures, letting one more shell of atoms move moved the bands above 1200 cm⁻¹ by a median of under 0.1% (at most 0.9%), and moved or split the lower ones by a median 0.7% (at most 7.4%). The former's intensities of over 10 km/mol changed by a median of under 1% (at most 87%).", "On 10 structures, a cutoff of 800 eV with finer grids (or on a metal a finer k-mesh and semicore shells) moved the bands above 1200 cm⁻¹ by a median 0.4% (at most 0.9%), and moved or split the lower ones by a median 0.2% (at most 2.1%). The former's intensities of over 10 km/mol changed by a median 3% (at most 25%).", "Wavenumbers are unscaled, and are for this one structure at rest, with its periodic images moving in phase. Overtones, Fermi resonances, line widths, temperature, other conformers and sites, and coupling to groups that are held are all left out."], "after_the_step": {"moving_atoms": "HfSn₆O₃Cl₄", "modes_given": "7 of 42", "bands": [{"assignment": "symmetric Hf–O stretch of O on Hf and two Sn", "at": "O143 O144", "share_percent": 32, "mixed_with": "skeletal bend at Sn on six O (31%)", "modes": 1, "harmonic_per_cm": {"r²SCAN+rVV10": 647, "rev-vdW-DF2": 631, "PBEsol": 631}, "normal_intensity_km_per_mol": {"r²SCAN+rVV10": 68, "rev-vdW-DF2": 58, "PBEsol": 63}, "in_plane_intensity_km_per_mol": {"PBEsol": 56}, "bond_Å": {"r²SCAN+rVV10": 2.034, "rev-vdW-DF2": 2.042, "PBEsol": 2.034}, "force_constant_eV_per_Å2": 9.7}, {"assignment": "antisymmetric Sn–O stretch of O on Hf and three Sn", "at": "O137", "share_percent": 73, "coupling_percent": 7, "modes": 1, "harmonic_per_cm": {"r²SCAN+rVV10": 602, "rev-vdW-DF2": 594, "PBEsol": 586}, "normal_intensity_km_per_mol": {"r²SCAN+rVV10": 26, "rev-vdW-DF2": 22, "PBEsol": 17}, "in_plane_intensity_km_per_mol": {"PBEsol": 660}, "bond_Å": {"r²SCAN+rVV10": 2.14, "rev-vdW-DF2": 2.136, "PBEsol": 2.14}, "force_constant_eV_per_Å2": 4.4}, {"assignment": "antisymmetric Sn–O stretch of O on Hf and three Sn", "at": "O137", "coupling_percent": 7, "modes": 1, "harmonic_per_cm": {"r²SCAN+rVV10": 506, "rev-vdW-DF2": 495, "PBEsol": 492}, "normal_intensity_km_per_mol": {"r²SCAN+rVV10": 0.0, "rev-vdW-DF2": 0.0, "PBEsol": 0.0}, "in_plane_intensity_km_per_mol": {"PBEsol": 500}, "bond_Å": {"r²SCAN+rVV10": 2.126, "rev-vdW-DF2": 2.126, "PBEsol": 2.126}, "force_constant_eV_per_Å2": 4.9}, {"assignment": "Sn–O stretch of O on Hf and two Sn", "at": "O143 O144", "share_percent": 43, "mixed_with": "skeletal bend at Hf on three Cl and three O (21%); skeletal bend at Sn on six O (20%)", "coupling_percent": 5, "modes": 1, "harmonic_per_cm": {"r²SCAN+rVV10": 480, "rev-vdW-DF2": 455, "PBEsol": 458}, "normal_intensity_km_per_mol": {"r²SCAN+rVV10": 34, "rev-vdW-DF2": 29, "PBEsol": 28}, "in_plane_intensity_km_per_mol": {"PBEsol": 8.1}, "bond_Å": {"r²SCAN+rVV10": 2.121, "rev-vdW-DF2": 2.142, "PBEsol": 2.132}, "force_constant_eV_per_Å2": 5.9}, {"assignment": "Hf–Cl stretch of Cl on Hf", "at": "Cl147", "modes": 1, "harmonic_per_cm": {"r²SCAN+rVV10": 405, "rev-vdW-DF2": 393, "PBEsol": 397}, "normal_intensity_km_per_mol": {"r²SCAN+rVV10": 33, "rev-vdW-DF2": 31, "PBEsol": 33}, "in_plane_intensity_km_per_mol": {"PBEsol": 27}, "bond_Å": {"r²SCAN+rVV10": 2.303, "rev-vdW-DF2": 2.312, "PBEsol": 2.303}, "force_constant_eV_per_Å2": 15.9}, {"assignment": "skeletal bend at Sn on six O", "at": "Sn124 Sn125 Sn126", "share_percent": 33, "mixed_with": "Hf–O stretch of O on Hf and three Sn (19%); skeletal bend at Hf on three Cl and three O (17%)", "coupling_percent": 8, "modes": 1, "harmonic_per_cm": {"r²SCAN+rVV10": 370, "rev-vdW-DF2": 355, "PBEsol": 354}, "normal_intensity_km_per_mol": {"r²SCAN+rVV10": 7.8, "rev-vdW-DF2": 5.0, "PBEsol": 4.9}, "in_plane_intensity_km_per_mol": {"PBEsol": 140}}, {"assignment": "Sn–Cl stretch of Cl on Sn", "at": "Cl146", "coupling_percent": 5, "modes": 1, "harmonic_per_cm": {"r²SCAN+rVV10": 353, "rev-vdW-DF2": 333, "PBEsol": 342}, "normal_intensity_km_per_mol": {"r²SCAN+rVV10": 21, "rev-vdW-DF2": 16, "PBEsol": 14}, "in_plane_intensity_km_per_mol": {"PBEsol": 2.7}, "bond_Å": {"r²SCAN+rVV10": 2.356, "rev-vdW-DF2": 2.372, "PBEsol": 2.354}, "force_constant_eV_per_Å2": 10.2}], "strongest_left_out_for_their_coupling": ["antisymmetric Hf–O stretch of O on Hf and two Sn", "Hf–O stretch of O on Hf and three Sn", "Sn–O stretch of O on Hf and two Sn", "skeletal bend at Sn on six O"], "agreement": "rev-vdW-DF2's wavenumbers lie a mean 3.4% below r²SCAN+rVV10's, and it agrees on the order of 15 of 15 pairs of bands 20 to 200 cm⁻¹ apart. PBEsol's wavenumbers lie a mean 3.1% below r²SCAN+rVV10's, and it agrees on the order of 15 of 15 pairs of bands 20 to 200 cm⁻¹ apart.", "positions_Å": "Sn116 12.42 4.56 16.33; Sn119 8.52 10.09 16.21; Sn120 11.18 11.96 16.20; Sn124 9.12 6.41 16.45; Sn125 11.85 8.18 16.03; Sn126 14.43 10.13 16.46; O137 10.63 9.91 16.38; O143 10.56 7.57 17.60; O144 12.86 9.17 17.61; Hf145 11.10 9.23 18.63; Cl146 12.41 4.73 18.68; Cl147 11.51 8.65 20.82; Cl148 11.36 11.75 18.75; Cl149 8.63 9.85 18.75"}, "notes": ["No bands were calculated before the step, where the reacting site has only bare atoms."], "run_times": ["r²SCAN+rVV10 relaxation in VASP, after a rough warm-up in PBEsol (149 atoms): 2,942 s on 32 vCPUs (AMD EPYC).", "r²SCAN+rVV10 force constants and dipole derivatives by finite differences in VASP, after a rough warm-up in PBEsol, 7 runs (149 atoms): 4,970 to 8,228 s each on 32 vCPUs (AMD EPYC, Intel Xeon).", "rev-vdW-DF2 relaxation in VASP, after a rough warm-up in PBEsol (149 atoms): 2,051 s on 32 vCPUs (AMD EPYC).", "rev-vdW-DF2 force constants and dipole derivatives by finite differences in VASP, after a rough warm-up in PBEsol, 4 runs (149 atoms): 3,328 to 7,932 s each on 32 vCPUs (AMD EPYC).", "PBEsol relaxation in VASP, after a rough warm-up in PBEsol (149 atoms): 1,174 s on 32 vCPUs (AMD EPYC).", "PBEsol force constants and dipole derivatives by finite differences in VASP, after a rough warm-up in PBEsol, 2 runs (149 atoms): 4,173 to 4,947 s each on 32 vCPUs (AMD EPYC, Intel Xeon).", "PBEsol Born charges by perturbation theory in VASP, after a rough warm-up in PBEsol (149 atoms): 15,050 s on 32 vCPUs (AMD EPYC)."]}